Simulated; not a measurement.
{"formula": "SrSnSi", "space_group": "C2/m", "property": "electric field gradients and quadrupole couplings", "method": {"name": "r²SCAN", "program": "dft", "known_error": "In our tests on 74 crystals, 83 quadrupole couplings of various elements lay typically 10% from the measured ones, and within 25% four times in five, though small ones can be far off."}, "notes": ["The gradients are for atoms at rest. Vzz is the tensor's principal value of largest size. A coupling is the size of eQVzz/h, for the isotope's tabulated quadrupole moment Q (Stone, IAEA, INDC(NDS)-0833, 2021).", "Spin–orbit coupling is left out, which can move the gradients at and beside Sn. In our tests it moved some heavy elements' by next to nothing, and Bi's in Bi₂Se₃ by over half."], "caution": "Some of these results are doubtful; see the notes after them.", "values": {"sites": {"Sr": {"Vzz_1e21_V_per_m2": 1.72, "asymmetry": 0.3, "Vzz_axis": "at 60° to its shortest bond (to Si)", "isotope": "87Sr", "quadrupole_coupling_size_MHz": 12.7, "highest_NQR_line_MHz": 2.09}, "Sn": {"Vzz_1e21_V_per_m2": -12.0, "asymmetry": 0.41}, "Si": {"Vzz_1e21_V_per_m2": -2.75, "asymmetry": 0.31}}}, "structure": {"cell": {"a": 13.004, "b": 4.286, "c": 7.397, "beta": 124.26}, "sites": [["Sr", "4i", 0.2374, 0, 0.2525], ["Sn", "4i", 0.4592, 0, 0.1499], ["Si", "4i", 0.0567, 0, 0.4159]], "relaxed_in": "r²SCAN", "starting_structure": "a calculated one from the Alexandria database"}, "ground_state": {"method": "r²SCAN", "program": "dft", "energy_above_hull_meV_per_atom": 68, "magnetic_order": "none"}, "notes_on_the_results": {"notes": ["At Sn and Si, a coarser mesh of k-points may change the gradient by up to a quarter, or by 0.04 × 10²¹ V/m² where it is small."]}, "run_times": {"this_property": ["r²SCAN single point with electric field gradients, 2 runs (6 atoms): 6 s (1,080 k-points) and 30 s (2,304 k-points) on 16 vCPUs."]}}